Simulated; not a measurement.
{"film": "amorphous In–Sn oxide (In:Sn = 9:1)", "defect": "one added H", "series": "Added H atoms in amorphous In–Sn oxide (In:Sn = 9:1), from site to site", "method": "Plane-wave PAW DFT in our DFT code, at the one k-point (¼, ¼, ¼) and at the film's own fixed lattice. r²SCAN found the structures, with the middle of a smooth cutoff at 330 eV in the searches and then at 540 eV. HSE06, DD-PBE0 and HISS are single points at those structures, at 510 eV. DD-PBE0 has 1/ε∞ = 0.242 of exact exchange, by the film's calculated ε∞, and HISS is a double range-separated hybrid. An even number of electrons was relaxed without spin, and then tested for a lower magnetic state in r²SCAN, but in the hybrids only at saddles with a narrow gap. \"HSE06, relaxed\" is no single point, but has each structure converged again in HSE06. At each charge DFT relaxed starting structures about the site, and for a full shell that stayed there a learned potential proposed more. The lowest form at the site was taken, which needn't be the lowest in the cell. Where hops were searched, it then settled, step by step, into any lower minimum that it reaches with its electrons kept, either over less than 0.2 eV or, if that minimum is no hop away, by a way no higher than its lowest hop. Values are for the settled form unless they say otherwise. H was searched throughout one sphere, of radius 3.5 Å about an O, so its forms lie at different places. At +1 it's a hydroxyl. At −1 it was searched as H⁻ on metal, and separately as a hydroxyl beside two electrons that metals trap within 4.2 Å of the H, and a level takes the lower of those in each method unless it says otherwise. That second search mostly began by drawing two metals together as the O between them made way, or by making room for a lone pair on any Sn, Sb or Ge. It had no learned potential, hops or settling, so how fast its form arises is unknown, and charge 0 wasn't started from it. A hop moves an O or H by over 1.5 Å to another site, or changes what an H is bonded to. It keeps any trapped electrons at every minimum and saddle on its way, and in r²SCAN has a barrier back of at least 0.15 eV. Its barrier is r²SCAN's highest saddle over the start, with no zero-point energy or correction for images. Where it has several, those within 0.1 eV of that one were tested too, and some lower ones, as where its prefactor is large. Its rate adds the waiting time over any of them that lengthens the wait by a quarter or more in some method. An untested one may still be the slowest. A rate is along that one way, and counts no time in any minimum but the start. A hop's end may fall further. A single hop may be undone, so these aren't the activation energies of diffusion. Climbing-image nudged elastic bands (NEBs) ran towards the likeliest neighbouring minima. A saddle was sought at each hump, and any that converged was relaxed down both sides, until saddles, or NEBs with no hump, joined the two ends, or a few rounds had run. The lowest hops found are given, with each sort of end in turn. Rates are from harmonic transition-state theory with quantum modes and no thermal expansion, times Skodje and Truhlar's tunnelling factor for a parabolic barrier. A prefactor is one saddle's rate divided by exp(−barrier/kT), so it includes the zero-point energy, which the barrier leaves out. Every method's rate has r²SCAN's prefactor, in which any other mode within 15 cm⁻¹ of zero counts as 15. The modes are the whole cell's, at the lower cutoff. Structures and charges are r²SCAN's. A metal counts as bonded to O and to H within 2.65 and 2.45 Å for In and 2.6 and 2.35 Å for Sn. A bond to O is broken or made if it passes that by 0.15 Å on both sides. Coordinates are in Å from the O, the vacant site, the H or the middle of two H.", "film's_making": "The film is modelled by 6 cubic and periodic cells of 153 atoms, with no surface and no hydrogen of their own. They're fully oxidised (In at +3, Sn at +4), so no cation dopes them, and they have no carriers. A learned potential cooled each from a melt, at 30 K/ps from 1,900 to 700 K, at no pressure. Its cations began mixed at random, and cells so small can't show whether they would separate. 6 more of this film's cells were dropped for beginning to crystallise. r²SCAN relaxed the cells to zero pressure, though a cube keeps a shear stress, mostly of 1 to 2 GPa, and aged them: it put a vacancy (neutral, and +2) or a proton at each O, or a hydride beside each metal atom, relaxed, undid that and relaxed again, and kept forms that were over 0.04 eV lower with no O–O or metal–metal bond. A wider search can still find lower ones. A sputtered or ALD film isn't made so, and its structure may differ.", "known_errors": "A random sample of defects was repeated, across some tens of amorphous oxides of In or Sn with various other cations. At the same structures, 55 r²SCAN barriers differed in VASP by 0.04 eV (root mean square; 5% of their mean). Against the RPA at the same structures, 227 barriers differed by 14% of their mean in r²SCAN, 8% in HSE06, 7% in DD-PBE0 and 18% in HISS (root mean squares). On average r²SCAN's were 7% lower, and HISS's 7% higher. The following tests are of the same methods in amorphous In–Ga–Zn oxides, and not in this film. At 34 sites r²SCAN's search was repeated with twice the effort and another seed. Of their 50 lowest barriers, 37 stayed within 0.05 eV. The rest moved by a median of 24%, and three several-fold, mostly as the defect began in another form. At the full cutoff and with opposite finite differences, 12 hops' r²SCAN prefactors moved by 0.08 of a decade (root mean square; 20%), but the harmonic approximation itself wasn't tested. Converged again in cells eight times as large, in r²SCAN at the lower cutoff, 61 barriers moved by 0.10 eV (root mean square; 12% of their mean), and most where the defect rearranges the film widely. Nine more had saddles whose filled level lay over r²SCAN's conduction edge or within 0.3 eV of it, and at least four of those ionised. Even with their electrons kept at the defect, the nine fell by 25% on average (17% in HSE06 at those structures), and two by over 75%. ", "lab_check": "Nothing that this method gives for defects in this film has been checked against measurements. Against six measured amorphous oxides with Sn or Mg, HSE06's gaps were on average 31% too narrow, and HISS's and DD-PBE0's 12 and 15% off (root mean squares). What follows is of the same method in oxides of In, Ga and Zn alone. We found no measurement of single hops in a film, or of H⁻'s, so only H⁺'s long-range diffusion was tested. For H⁺ in crystalline In₂O₃, HSE06's diffusivity at 450 °C was 6 times the measured one, within our bar of 30 times, but its activation energy was 44% (0.21 eV) too high, which misses our bar of 25%. In amorphous InGaZnO₄, HSE06's diffusivity (a geometric mean of eight cells) was off from four measured ones by a factor of 12 (from the logarithms' root mean square), within the bar of 30, being about 12 times too low at 100 °C and 19 times too high at 400. Its activation energy was 54% (0.44 eV) over the slope through those four, which misses the bar of 25%, and the other methods' were 46 to 68% over. The search was widened after the first comparison, in which HSE06 had a factor of 14 and 61%. The four are from one study, by way of a later paper's figure, of films rich in H whose ratio we took to be 1:1:1, and don't lie on one line: deuterium's slope up to 200 °C is 0.89 eV, and H's from 300 °C is 1.29. In crystalline ZnO, where we set no bar as measured slopes disagree, HSE06's diffusivity at 300 °C was about 85 times two measured ones, which traps may lower. Models of films' anneals and transistors' drift that were built on like calculations have missed their tests against measurements.", "cell": {"atoms": "In54 Sn6 O93", "side_Å": 12.64, "film's_density_g/cm³": 6.94}, "site": "cell 6, site 117, an O that was chosen at random, apart from its cell's others", "charges": [{"charge": "+1", "start": {"hydrogen_is": "a hydroxyl", "hydrogen": [{"nearest_O_Å": 0.987, "next_O_Å": 1.65, "between_those_O_Å": 2.62, "nearest_O's_metals": "In at 2.18 Å (6 O), In at 2.18 Å (6 O)", "Bader_charge_e": 0.61}]}, "search": "17 relaxations at neighbouring places, 45 NEBs and 57 saddles", "hops": [{"hop": "the proton moves to another O", "saddles_on_the_way": 2, "H_moves_Å": [1.64], "film's_change": {"furthest_move": "In by 1.23 Å", "move_over_0.5_Å": "2 In and 3 O", "bonds_broken": "3 In–O", "bonds_made": "4 In–O"}, "saddle": {"its_unstable_mode_moves_most": "H", "hydrogen": [{"nearest_O_Å": 1.107, "next_O_Å": 1.38, "between_those_O_Å": 2.4, "nearest_O's_metals": "In at 2.09 Å (6 O), In at 2.14 Å (5 O), In at 2.26 Å (6 O)", "Bader_charge_e": 0.62}], "atoms_within_3.5_Å_of_the_moving_H_xyz": "H 0.00 0.00 0.00; O 0.91 0.61 0.14; O -0.60 -1.24 -0.03; In 1.56 -1.49 -0.42; In 0.67 1.18 2.19; In -1.45 -1.23 -2.02; O -0.89 2.47 0.94; O -2.51 0.67 -1.02; O 0.59 -1.32 -2.57; In -0.80 -2.05 2.01; In 2.64 1.43 -0.72; O -0.79 -0.05 3.04; O 1.22 -2.58 1.47; O 2.08 -0.26 2.70", "imaginary_wavenumber_cm⁻¹": 581}, "end": {"hydrogen_is": "a hydroxyl", "hydrogen": [{"nearest_O_Å": 0.968, "next_O_Å": 2.19, "between_those_O_Å": 2.72, "nearest_O's_metals": "In at 2.18 Å (6 O), In at 2.20 Å (5 O), In at 2.23 Å (6 O)", "Bader_charge_e": 0.6}]}, "end_over_the_start_eV": {"r²SCAN": 0.09, "HSE06": 0.12, "DD-PBE0": 0.12, "HISS": 0.13, "HSE06, relaxed": 0.17}, "barrier_eV": {"r²SCAN": 0.59, "HSE06": 0.58, "DD-PBE0": 0.59, "HISS": 0.62, "HSE06, relaxed": 0.62}, "barrier's_range_across_methods": {"eV": 0.04, "percent_of_their_mean": 6}, "repeats": [{"method": "Exact exchange with RPA correlation in our DFT code, on r²SCAN's orbitals, with a screening cutoff of 200 eV and at the same k-point and structures. The program warns of so coarse a mesh, but in one InGaZnO₄ cell a 2×2×2 one moved a level and two barriers by under 0.01 eV (about 1% of a barrier).", "barrier_eV": 0.63}], "zero-point_change_eV": -0.1, "rates": {"100 °C": {"prefactor_THz": 73.0, "log10_of_the_rate_per_second": {"r²SCAN": 5.9, "HSE06": 6.0, "DD-PBE0": 5.9, "HISS": 5.5, "HSE06, relaxed": 5.5}, "range_in_decades": 0.5, "H's_rate_over_D's": 3.0}, "250 °C": {"prefactor_THz": 30.0, "log10_of_the_rate_per_second": {"r²SCAN": 7.8, "HSE06": 7.9, "DD-PBE0": 7.8, "HISS": 7.5, "HSE06, relaxed": 7.5}, "range_in_decades": 0.4, "H's_rate_over_D's": 2.2}, "400 °C": {"prefactor_THz": 19.0, "log10_of_the_rate_per_second": {"r²SCAN": 8.9, "HSE06": 8.9, "DD-PBE0": 8.9, "HISS": 8.7, "HSE06, relaxed": 8.6}, "range_in_decades": 0.3, "H's_rate_over_D's": 1.9}}}, {"hop": "the proton moves to another O", "saddles_on_the_way": 4, "at_the_highest": "a rearrangement on the way", "H_moves_Å": [4.43], "film's_change": {"furthest_move": "In by 1.09 Å", "move_over_0.5_Å": "2 In and 1 O", "bonds_broken": "2 In–O", "bonds_made": "3 In–O"}, "saddle": {"its_unstable_mode_moves_most": "H", "hydrogen": [{"nearest_O_Å": 0.979, "next_O_Å": 1.9, "between_those_O_Å": 2.71, "nearest_O's_metals": "In at 2.15 Å (6 O), In at 2.43 Å (6 O)", "Bader_charge_e": 0.54}], "atoms_within_3.5_Å_of_the_moving_H_xyz": "H 0.00 0.00 0.00; O -0.34 -0.15 -0.91; O -0.04 1.36 1.33; In -1.85 -0.11 1.40; In 1.70 -0.20 -1.60; In -0.74 2.21 -0.51; O 2.61 -0.01 0.35; O 1.27 2.11 -1.12; O -1.59 -2.22 0.73; O -2.58 1.49 0.27; O -0.35 -0.98 2.84; In 2.14 1.93 1.01; In 1.78 -1.23 2.28; O 1.78 -2.35 -1.16; In -0.08 -3.13 -0.59", "imaginary_wavenumber_cm⁻¹": 93}, "end": {"hydrogen_is": "a hydroxyl", "hydrogen": [{"nearest_O_Å": 0.971, "next_O_Å": 2.04, "between_those_O_Å": 3.01, "nearest_O's_metals": "In at 2.21 Å (6 O), In at 2.34 Å (6 O), In at 2.36 Å (6 O)", "Bader_charge_e": 0.56}]}, "end_over_the_start_eV": {"r²SCAN": 0.16, "HSE06": 0.16, "DD-PBE0": 0.17, "HISS": 0.15, "HSE06, relaxed": 0.22}, "barrier_eV": {"r²SCAN": 0.69, "HSE06": 0.67, "DD-PBE0": 0.68, "HISS": 0.68, "HSE06, relaxed": 0.72}, "barrier's_range_across_methods": {"eV": 0.05, "percent_of_their_mean": 7}, "zero-point_change_eV": 0.0, "other_saddles_that_slow_it": [{"over_r²SCAN's_highest_eV": {"r²SCAN": -0.03, "HSE06": -0.03, "DD-PBE0": -0.04, "HISS": -0.04}, "imaginary_wavenumber_cm⁻¹": 33, "zero-point_change_eV": 0.0, "prefactor_THz": {"100 °C": 2.0, "250 °C": 2.0, "400 °C": 2.0}}], "rates": {"100 °C": {"prefactor_THz": 0.87, "log10_of_the_rate_per_second": {"r²SCAN": 2.6, "HSE06": 2.8, "DD-PBE0": 2.7, "HISS": 2.7, "HSE06, relaxed": 2.1}, "range_in_decades": 0.6, "H's_rate_over_D's": 1.0}, "250 °C": {"prefactor_THz": 0.93, "log10_of_the_rate_per_second": {"r²SCAN": 5.3, "HSE06": 5.4, "DD-PBE0": 5.3, "HISS": 5.3, "HSE06, relaxed": 4.9}, "range_in_decades": 0.5, "H's_rate_over_D's": 1.0}, "400 °C": {"prefactor_THz": 0.97, "log10_of_the_rate_per_second": {"r²SCAN": 6.7, "HSE06": 6.8, "DD-PBE0": 6.8, "HISS": 6.8, "HSE06, relaxed": 6.5}, "range_in_decades": 0.4, "H's_rate_over_D's": 1.0}}, "notes": ["Its rates, and H's over D's (in r²SCAN), count the other saddle given too, while the barrier and the prefactor beside them are those of r²SCAN's highest alone. A height over it is from single points at both saddles, as the search left them, with spin tested only at a narrow gap. Relaxed HSE06 takes HSE06's."]}, {"hop": "the proton moves to another O", "saddles_on_the_way": 2, "H_moves_Å": [1.73], "film's_change": {"furthest_move": "In by 1.14 Å", "move_over_0.5_Å": "1 In and 1 O", "bonds_broken": "2 In–O", "bonds_made": "3 In–O"}, "saddle": {"its_unstable_mode_moves_most": "H", "hydrogen": [{"nearest_O_Å": 1.158, "next_O_Å": 1.37, "between_those_O_Å": 2.5, "nearest_O's_metals": "In at 2.19 Å (5 O), Sn at 2.25 Å (6 O), In at 2.33 Å (6 O)", "Bader_charge_e": 0.6}], "atoms_within_3.5_Å_of_the_moving_H_xyz": "H 0.00 0.00 0.00; O -0.78 0.75 -0.40; O 0.67 -1.16 0.28; In 0.06 -1.36 -1.85; In -2.30 -0.40 0.95; O -1.76 -1.73 -0.78; O 2.62 0.82 0.51; In -0.46 2.92 -0.37; O 0.70 2.66 1.41; In 2.87 -1.20 -0.06; In 0.69 -1.89 2.46; Sn -2.33 0.78 -2.03; O -1.38 -2.02 2.08; O -0.85 -0.04 -3.15; O 2.12 -1.22 -2.20; O -2.07 1.25 2.30", "imaginary_wavenumber_cm⁻¹": 895}, "end": {"hydrogen_is": "a hydroxyl", "hydrogen": [{"nearest_O_Å": 0.976, "next_O_Å": 2.42, "between_those_O_Å": 3.14, "nearest_O's_metals": "In at 2.18 Å (5 O), Sn at 2.31 Å (6 O), In at 2.40 Å (6 O)", "Bader_charge_e": 0.6}]}, "end_over_the_start_eV": {"r²SCAN": 0.52, "HSE06": 0.57, "DD-PBE0": 0.57, "HISS": 0.59, "HSE06, relaxed": 0.63}, "barrier_eV": {"r²SCAN": 0.8, "HSE06": 0.84, "DD-PBE0": 0.84, "HISS": 0.93, "HSE06, relaxed": 0.87}, "barrier's_range_across_methods": {"eV": 0.13, "percent_of_their_mean": 15}, "zero-point_change_eV": -0.12, "rates": {"100 °C": {"prefactor_THz": 720.0, "log10_of_the_rate_per_second": {"r²SCAN": 4.0, "HSE06": 3.5, "DD-PBE0": 3.5, "HISS": 2.3, "HSE06, relaxed": 3.1}, "range_in_decades": 1.7, "H's_rate_over_D's": 4.3}, "250 °C": {"prefactor_THz": 210.0, "log10_of_the_rate_per_second": {"r²SCAN": 6.6, "HSE06": 6.2, "DD-PBE0": 6.2, "HISS": 5.4, "HSE06, relaxed": 6.0}, "range_in_decades": 1.2, "H's_rate_over_D's": 2.8}, "400 °C": {"prefactor_THz": 120.0, "log10_of_the_rate_per_second": {"r²SCAN": 8.1, "HSE06": 7.8, "DD-PBE0": 7.7, "HISS": 7.1, "HSE06, relaxed": 7.6}, "range_in_decades": 1.0, "H's_rate_over_D's": 2.2}}}]}, {"charge": "−1", "start": {"hydrogen_is": "H on metal", "hydrogen": [{"nearest_O_Å": 2.502, "its_metals": "Sn at 1.81 Å (5 O), In at 1.99 Å (5 O)", "Bader_charge_e": -0.42}]}, "search": "43 relaxations at neighbouring places, 11 NEBs and 15 saddles", "ionising": "It can give electrons to the conduction band, as it becomes a hydroxyl. In r²SCAN the lowest such way found has its top 1.58 eV over the start. That is only an upper bound, and has no rate, since the band lies well over its true edge at this k-point.", "hops": [{"hop": "H moves among the metals", "saddles_on_the_way": 1, "H_moves_Å": [3.03], "film's_change": {"furthest_move": "O by 1.30 Å", "move_over_0.5_Å": "5 O, 1 Sn and 1 In", "bonds_broken": "5 In–O and 1 Sn–O", "bonds_made": "5 In–O and 2 Sn–O"}, "saddle": {"its_unstable_mode_moves_most": "H", "hydrogen": [{"nearest_O_Å": 2.004, "its_metals": "In at 1.72 Å (5 O), Sn at 2.14 Å (5 O)", "Bader_charge_e": -0.4}], "atoms_within_3.5_Å_of_the_moving_H_xyz": "H 0.00 0.00 0.00; In 1.69 -0.26 -0.22; O -1.87 0.44 0.56; Sn -1.41 -1.57 0.38; O 0.47 -2.25 -0.45; In -0.33 2.36 0.97; In -1.91 0.74 -1.57; O 1.71 1.89 0.49; O -0.34 2.32 -1.19; O -1.81 -1.44 -1.61; O 2.67 -0.39 1.71; O 2.36 0.91 -2.08", "imaginary_wavenumber_cm⁻¹": 358}, "end": {"hydrogen_is": "H on metal", "hydrogen": [{"nearest_O_Å": 2.449, "its_metals": "In at 1.90 Å (5 O), In at 2.00 Å (5 O)", "Bader_charge_e": -0.48}]}, "end_over_the_start_eV": {"r²SCAN": 0.41, "HSE06": 0.22, "DD-PBE0": 0.23, "HISS": 0.17, "HSE06, relaxed": 0.21}, "barrier_eV": {"r²SCAN": 1.24, "HSE06": 1.09, "DD-PBE0": 1.09, "HISS": 1.07, "HSE06, relaxed": 1.08}, "barrier's_range_across_methods": {"eV": 0.18, "percent_of_their_mean": 16}, "repeats": [{"method": "Exact exchange with RPA correlation in our DFT code, on r²SCAN's orbitals, with a screening cutoff of 200 eV and at the same k-point and structures. The program warns of so coarse a mesh, but in one InGaZnO₄ cell a 2×2×2 one moved a level and two barriers by under 0.01 eV (about 1% of a barrier).", "barrier_eV": 1.13}], "zero-point_change_eV": -0.01, "rates": {"100 °C": {"prefactor_THz": 34.0, "log10_of_the_rate_per_second": {"r²SCAN": -3.3, "HSE06": -1.1, "DD-PBE0": -1.2, "HISS": -0.8, "HSE06, relaxed": -1.0}, "range_in_decades": 2.4, "H's_rate_over_D's": 1.3}, "250 °C": {"prefactor_THz": 38.0, "log10_of_the_rate_per_second": {"r²SCAN": 1.6, "HSE06": 3.1, "DD-PBE0": 3.1, "HISS": 3.3, "HSE06, relaxed": 3.2}, "range_in_decades": 1.7, "H's_rate_over_D's": 1.3}, "400 °C": {"prefactor_THz": 40.0, "log10_of_the_rate_per_second": {"r²SCAN": 4.3, "HSE06": 5.5, "DD-PBE0": 5.4, "HISS": 5.6, "HSE06, relaxed": 5.5}, "range_in_decades": 1.3, "H's_rate_over_D's": 1.3}}}]}], "note_on_the_runs": "A run of rough relaxations has up to four, with the time of all and the steps of the longest.", "run_times": ["rough r²SCAN relaxations of a search, in our DFT code, 18 runs (154 atoms): 75 to 1,626 s each on 4 vCPUs (AMD EPYC, Intel Xeon).", "rough r²SCAN bands, with their saddles and descents, in our DFT code, 56 runs (154 atoms): 194 to 7,439 s each on 4 vCPUs (AMD EPYC, Intel Xeon).", "r²SCAN saddle search and single point, in our DFT code, 5 runs (154 atoms): 287 to 647 s each on 8 vCPUs (AMD EPYC, Intel Xeon).", "single points in HSE06, DD-PBE0, HISS, with the search for lower states, in our DFT code, 8 runs (154 atoms): 38 to 67 s each on one H100.", "HSE06 saddle search and single point, in our DFT code, 4 runs (154 atoms): 28 to 40 s each on one H100.", "r²SCAN relaxation and single point, in our DFT code, 4 runs (154 atoms): 194 to 380 s each on 8 vCPUs (AMD EPYC, Intel Xeon).", "HSE06 relaxation and single point, in our DFT code, 4 runs (154 atoms): 22 to 31 s each on one H100.", "the whole cell's rough r²SCAN force constants, by finite differences, in our DFT code, 7 runs (154 atoms): 145 to 169 s each on one H100.", "single point with r²SCAN, then the RPA, in our DFT code, 4 runs (154 atoms): 77 to 82 s each on one H100.", "single points in r²SCAN, HSE06, DD-PBE0, HISS, with the search for lower states, in our DFT code, 2 runs (154 atoms): 39 to 56 s each on one H100."]}